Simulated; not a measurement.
{"formula": "MnAs", "space_group": "P6_3/mmc", "property": "orbital make-up of the electronic states", "method": {"name": "r²SCAN, with Löwdin's projections of the states", "program": "our DFT code", "known_error": "In our tests on 61 crystals, our DFT code and VASP agreed within 0.05 eV on a centre and 1 point on a share nine times in ten, but another choice of orbitals often changes a share by 10 to 60% of itself, and typically moves a centre by 0.1 eV, or by 0.3 for an early metal's d and 0.7 for a metal's p."}, "notes": ["Our DFT code projects the states on free atoms' orbitals, made orthogonal by Löwdin's method, and our own script averages over energy, so counts and shares are approximate.", "A shell's centre is the mean energy of the middle 80% of its filled states, over all its element's atoms, and its marks are the means around their 10% and 90% points. Its count includes its share of the bonds, so a formally empty shell has one too.", "Energies are from the Fermi level, and states are counted down to −12 eV, or −17 for As 4s and As 4p. A shell may have gaps between its marks, so its centre is a mean and needn't be a level. Weight in a distant band can pull a mark far out, and the centre too.", "Densities of states are of both spins, and are converged to about 5%, except beside narrow peaks and in dips. Those at the Fermi level are averaged over about 0.1 eV, so beside a steep edge they take in its tail.", "The rest of the states lies in shells that aren't named, such as most elements' outer s, or in no orbital, as between the atoms. Most metals' empty p shells aren't projected on, so their neighbours' counts and shares take in part of that weight.", "The remaining notes are on the crystal's structure and ground state.", "r²SCAN can give a metal moments that are too large, or that the real one lacks, and can choose the wrong order.", "r²SCAN's large moments on Mn made several metals' volumes over 5% too large in our tests."], "structure": {"cell": {"a": 3.748, "c": 5.707}, "sites": [["Mn", "2a", 0, 0, 0], ["As", "2c", "1/3", "2/3", 0.25]], "relaxed_in": "r²SCAN", "starting_structure": "a measured one from the Crystallography Open Database"}, "values": {"filled_shells": {"Mn 3d": {"electrons_per_atom": 5.5, "centre_eV": -3.46, "lower_mark_eV": -5.0, "upper_mark_eV": -1.6}, "As 4s": {"electrons_per_atom": 1.8, "centre_eV": -11.51, "lower_mark_eV": -12.6, "upper_mark_eV": -7.1}, "As 4p": {"electrons_per_atom": 4.0, "centre_eV": -3.66, "lower_mark_eV": -5.8, "upper_mark_eV": -1.3}}, "states_at_the_fermi_level_per_eV_per_atom": 0.4, "mean_states_per_eV_per_atom_in_ranges_from_the_fermi_level": {"−1.5 to 0 eV": 0.33, "−0.3 to 0 eV": 0.39, "0 to 0.3 eV": 0.4, "0 to 1.5 eV": 0.71}, "shares_at_the_fermi_level_percent": {"Mn 3d": 53, "As 4p": 37, "As 4s": 3, "the rest": 7}, "states_at_the_fermi_level_per_eV_per_atom_of_its_element": {"Mn 3d": 0.42, "As 4s": 0.022, "As 4p": 0.29}}, "ground_state": {"method": "r²SCAN", "program": "our DFT code", "energy_above_hull_meV_per_atom": 0, "magnetic_order": "ferromagnetic"}, "notes_on_the_results": {"notes": ["Within 1.5 eV of the Fermi level the density of states, per eV and atom and averaged over about 0.1 eV, is highest (1.45) at the upper end of that range. Within 1.5 eV of the Fermi level it is lowest (0.27) at −0.90 eV."]}, "run_times": {"this_property": ["Our DFT code, r²SCAN single point with density of states (4 atoms, 726 k-points, 4,800-point k-mesh for the density of states, spin-polarised): 27 s on 4 vCPUs (AMD EPYC)."]}}